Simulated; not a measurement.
{"film": "amorphous Ga–Zn oxide (Ga:Zn = 1:1)", "defect": "an added water molecule", "series": "Water molecules in amorphous Ga–Zn oxide (Ga:Zn = 1:1), from site to site", "method": "Plane-wave PAW DFT in our DFT code, at the one k-point (¼, ¼, ¼) and at the film's own fixed lattice. r²SCAN found the structures, with the middle of a smooth cutoff at 330 eV in the searches and then at 540 eV. HSE06, DD-PBE0 and HISS are single points at those structures, at 510 eV. DD-PBE0 has 1/ε∞ = 0.306 of exact exchange, by the film's calculated ε∞, and HISS is a double range-separated hybrid. An even number of electrons was relaxed without spin, and then tested for a lower magnetic state in r²SCAN, but not in the hybrids. \"HSE06, relaxed\" is no single point, but has each structure converged again in HSE06. At each charge DFT relaxed starting structures about the site. Where a first round of those gave a form of the wanted sort, with an even number of electrons, a learned potential proposed more. The lowest form of that sort was taken, which needn't be the lowest in the cell. Where hops were searched, it then settled, step by step, into any lower minimum that it reaches with its charge kept, either over less than 0.2 eV or, if that minimum is no hop away, by a way no higher than its lowest hop. The film wasn't annealed about it. Only the neutral molecule was searched, whole or split into two hydroxyls. For those, each H in turn was also tried on every O within 6 Å of the chosen one, so they needn't be neighbours. The first starts lay within about 3.5 Å of the chosen O, and were followed wherever they relaxed to. No dispersion correction was added, which would lower a molecule's energy in the film. Its turning and rattling are treated as harmonic vibrations, which is crude in a wide void. A formation energy counts from the free molecule at rest. The edges are from a 2×2×2 mesh through Γ. Electrons that spread over more than a quarter of the atoms are the band's, and give no value. Atoms' charges and spins, lengths and harmonic wavenumbers are r²SCAN's, the last with all but the defect's own atoms held. A free energy adds the ideal gases, those atoms' modes and an O₂'s spin states, less the chosen O's three modes for each O of the film that those atoms include or replace, and no other change in the film's vibrations or edges. To see whether the glass itself had relaxed, each of r²SCAN's forms was undone and relaxed, which can miss a gain. A form one hop away wasn't, and may include one. It's the end of a hop that was recorded, and others may end lower. In, Ga and Zn count as bonded to O, F or N within 2.65, 2.35 and 2.5 Å, and to Cl within 0.35 more. Two anions are bonded within 2.1 Å, or 2.3 with Cl. A metal's count of O leaves out an added O₂. Its bond to O is broken or made if it passes that length by 0.15 Å on both sides. Coordinates are in Å from the middle of the defect's anions, or from the O that has most of a lone hole, as are a form's distances to the chosen site and to other forms. The film's change leaves out any atom that is added or taken out, with its bonds.", "film's_making": "The film is modelled by 8 cubic, periodic and stoichiometric cells of 162 atoms, with no surface and no hydrogen of their own. A learned potential cooled each from a melt, at 10 K/ps from 1,900 to 700 K, at no pressure. r²SCAN relaxed the cells to zero pressure, though a cube keeps a shear stress of about 1 GPa, and aged them: it put a vacancy (neutral, and +2) or a proton at each O, or a hydride beside each metal atom, relaxed, undid that and relaxed again, and kept any form that was over 0.04 eV lower with no O–O or metal–metal bond. A wider search can still find lower ones. A sputtered or ALD film isn't made so, and its structure may differ.", "known_errors": "At 30 sites of ten such defects in three compositions, r²SCAN's search was repeated with up to twice the starts and other random shakes. Of their 55 forms, 51 kept their energy within 0.05 eV. The other four differed by 0.3 to 0.5 eV (20 to 35% of r²SCAN's mean gap), two each way, so a search can miss a lower form. In cells four times as large, relaxed again in r²SCAN at the lower cutoff and with no new search, 55 formation energies moved by 0.13 eV, and 39 levels by 0.12 (root mean squares; both about 9% of that gap). Those of charged added O, of two holes and of two trapped electrons moved by up to 0.5. At the same structures, 16 r²SCAN levels differed in VASP by 0.04 eV, and 47 formation energies by 0.08 (root mean squares; 3 and 6% of that gap).", "lab_check": "No energy or level of this defect in an amorphous film was compared with a measurement, so those and their trends with composition are unchecked. In crystals, the enthalpies of making Zn(OH)₂, GaOOH and In(OH)₃ from their metals' oxides and water vapour were compared with measured ones, at 298 K and with r²SCAN's harmonic modes. HSE06's were 20% off (0.14 eV for each H₂O; a root mean square), within our bar of 0.2 eV, DD-PBE0's 19%, HISS's 18% and r²SCAN's 6%. HSE06's changes between metals were off by 97% of the measured changes (0.2 eV), which misses our bar of 50%, mostly as it binds GaOOH's water too weakly. The other hybrids' were about as far off, and r²SCAN's by 25%.", "cell": {"atoms": "Ga36 Zn36 O90", "side_Å": 12.69, "film's_density_g/cm³": 5.17}, "site": "cell 7, site 116, an O that was chosen beside its cell's widest void", "cell's_gap_eV": {"r²SCAN": 1.85, "HSE06": 3.09, "DD-PBE0": 4.35, "HISS": 3.98, "HSE06, relaxed": 3.12}, "charges": [{"charge": "0", "starting_structures": "179", "it_is": "two hydroxyls", "its_anions": [{"atom": "O", "its_metals_(and_how_many_O_each_has)": "Zn at 1.93 Å (4 O), Zn at 2.00 Å (4 O), Zn at 2.10 Å (5 O)", "Bader_charge_e": -1.29}, {"atom": "O", "its_metals_(and_how_many_O_each_has)": "Zn at 1.90 Å (4 O)", "Bader_charge_e": -1.26}], "hydrogen": [{"nearest_O_Å": 0.962, "next_O_Å": 2.01, "between_those_O_Å": 2.85, "nearest_O's_metals": "Zn at 1.90 Å (4 O)", "other_H_Å": 2.152, "Bader_charge_e": 0.57}, {"nearest_O_Å": 1.033, "next_O_Å": 1.48, "between_those_O_Å": 2.49, "nearest_O's_metals": "Zn at 1.93 Å (4 O), Zn at 2.00 Å (4 O), Zn at 2.10 Å (5 O)", "other_H_Å": 2.152, "Bader_charge_e": 0.63}], "from_the_chosen_site_Å": 4.37, "film's_change": {"furthest_move": "O by 0.57 Å", "move_over_0.5_Å": "1 O", "bonds_broken": "1 Zn–O"}, "its_own_atoms'_wavenumbers_cm⁻¹": [3779, 2425, 1408, 1179, 724, 552, 494, 479, 424, 372, 196, 146], "formation_energy_eV": {"r²SCAN": -0.74, "HSE06": -0.47, "DD-PBE0": -0.54, "HISS": -0.65, "HSE06, relaxed": -0.47}, "to_add_for_a_free_energy_eV": {"against": "0.01 bar of H₂O", "100 °C": 0.81}, "lowest_form_of_the_other_sort": {"it_is": "a whole molecule", "its_anions": [{"atom": "O", "its_metals_(and_how_many_O_each_has)": "Zn at 2.03 Å (4 O)", "Bader_charge_e": -1.26}], "hydrogen": [{"nearest_O_Å": 0.986, "next_O_Å": 1.8, "between_those_O_Å": 2.61, "nearest_O's_metals": "Zn at 2.03 Å (4 O)", "other_H_Å": 1.636, "Bader_charge_e": 0.63}, {"nearest_O_Å": 0.984, "next_O_Å": 1.69, "between_those_O_Å": 2.61, "nearest_O's_metals": "Zn at 2.03 Å (4 O)", "other_H_Å": 1.636, "Bader_charge_e": 0.63}], "from_the_chosen_site_Å": 3.2, "film's_change": {"furthest_move": "O by 0.47 Å", "bonds_broken": "1 Zn–O"}, "its_own_atoms'_wavenumbers_cm⁻¹": [3362, 3312, 1497, 909, 714, 622, 342, 221, 163], "formation_energy_eV": {"r²SCAN": -0.71, "HSE06": -0.42, "DD-PBE0": -0.48, "HISS": -0.57, "HSE06, relaxed": -0.42}, "to_add_for_a_free_energy_eV": {"against": "0.01 bar of H₂O", "100 °C": 0.83}}}], "two_hydroxyls_over_the_whole_molecule_eV": {"r²SCAN": -0.02, "HSE06": -0.05, "DD-PBE0": -0.06, "HISS": -0.08, "HSE06, relaxed": -0.05}, "note_on_the_runs": "A run of rough relaxations has up to four, with the time of all and the steps of the longest.", "run_times": ["rough r²SCAN relaxations of a search, in our DFT code, 48 runs (162 to 165 atoms): 89 to 4,090 s each on 4 vCPUs (AMD EPYC, Intel Xeon).", "relaxations with a learned potential, and not DFT (165 atoms): 5 s on one shared H100.", "r²SCAN relaxation and single point, in our DFT code, 2 runs (165 atoms): 229 to 239 s each on 8 vCPUs (AMD EPYC, Intel Xeon).", "single points in HSE06, DD-PBE0, HISS, with the search for lower states, in our DFT code, 2 runs (165 atoms): 37 to 97 s each on one H100.", "HSE06 relaxation and single point, in our DFT code, 2 runs (165 atoms): 21 to 22 s each on one H100.", "r²SCAN force constants by finite differences, in our DFT code, 3 runs (162 to 165 atoms): 176 to 686 s each on 8 vCPUs (AMD EPYC, Intel Xeon).", "the molecule H₂O in each method, with its modes, in our DFT code (3 atoms): 168 s on 8 vCPUs (AMD EPYC).", "rough r²SCAN relaxations of a search, in our DFT code (162 atoms): 8 s on one H200.", "r²SCAN relaxation and single point, in our DFT code (162 atoms): 11 s on one H200.", "single points in HSE06, DD-PBE0, HISS, with the search for lower states, in our DFT code (162 atoms): 34 s on one H200.", "HSE06 relaxation and single point, in our DFT code (162 atoms): 17 s on one H200.", "single points in r²SCAN, HSE06, DD-PBE0, HISS, with the search for lower states, in our DFT code (162 atoms): 113 s on one H200.", "single points in HSE06, with the search for lower states, in our DFT code (162 atoms): 30 s on one H200."]}